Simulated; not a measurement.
{"formula": "SrMnPuO6", "space_group": "P-31c", "property": "refractive index and optical absorption", "method": {"name": "r²SCAN by independent particles, moved to HSE06's gap, without excitons, local fields, phonons or spin–orbit coupling", "program": "dft", "known_error": "We have no test on magnets, and in our tests on 54 other crystals with direct gaps over 1.2 eV, it missed the refractive index measured below the gap by 3% on average."}, "notes": ["Spin–orbit coupling, which is left out, splits a partly filled f shell, and may change the gap and this spectrum markedly.", "The onsets share the error of HSE06's gap. We have no test on such magnets, and in our tests on four magnetic dioxides of actinides HSE06 missed the measured gap by 0.3 eV on average.", "The remaining notes are on the crystal's structure and ground state.", "A partly filled 5f shell has several states in r²SCAN, and a calculation can end in one that is up to 0.1 eV per atom above the lowest, with another gap and another ranking of the magnetic orders.", "r²SCAN puts the filled 5f levels of plutonium too high and the empty ones too low, so the real gap may be much wider than r²SCAN's, as it was by 1.5 to 2 eV in our tests of three dioxides.", "r²SCAN can choose the wrong magnetic order, or give one to a crystal that really has none."], "caution": "Some of these results are doubtful; see the notes after them.", "structure": {"cell": {"a": 5.268, "c": 10.683}, "sites": [["Sr", "2b", 0, 0, 0], ["Mn", "2c", "1/3", "2/3", 0.25], ["Pu", "2d", "2/3", "1/3", 0.25], ["O", "12i", 0.0222, 0.382, 0.1498]], "relaxed_in": "r²SCAN", "starting_structure": "a calculated one from the Alexandria database"}, "values": {"refractive_index_at_long_wavelengths": 2.18, "electronic_permittivity": 4.74, "refractive_index_at_589_nm": 2.29, "refractive_index_at_589_nm_by_polarisation": {"across c": 2.39, "along c": 2.06}, "birefringence_at_long_wavelengths": 0.284, "birefringence_at_589_nm": 0.35, "abbe_number": null, "onset_of_direct_absorption_at_1_per_μm_eV": 2.65, "onset_above_band_gap_eV": 0.03, "onset_of_direct_absorption_at_10_per_μm_eV": 4.02, "direct_absorption_at_589_nm_per_μm": 0, "efficiency_of_an_ideal_solar_cell_0.5_μm_thick_by_direct_absorption_percent": 6.9}, "ground_state": {"method": "r²SCAN", "program": "dft", "energy_above_hull_meV_per_atom": 62, "magnetic_order": "ferromagnetic", "kind_of_order_is_decided_in_this_method": false}, "notes_on_the_results": {"notes": ["Every transition is moved up by 1.72 eV, which makes the least direct gap 2.64 eV, as in HSE06. The band gap in HSE06 is 2.61 eV, and without phonons nothing is absorbed between the two.", "The transition across r²SCAN's least direct gap, at M, is forbidden or nearly so: its Kane energy 2|p|²/m is under 0.01 eV. No transition at that point up to 3.0 eV higher has a mean Kane energy of 1 eV.", "The polarisations' onsets lie close together: their spread, from where one reaches 1 per μm to where all do, is 0.04 eV.", "Up to 10 eV, the mean ε₂, smoothed by 0.1 eV, has 6 peaks, of which the lowest in energy and the most prominent are 0.69 at 2.8 eV, 6.5 at 6.3 eV, 5.3 at 7.0 eV and 4.3 at 8.7 eV.", "The mean index rises by 0.1381 from 656 to 486 nm, for an Abbe number of 9.3, which doesn't count, since the crystal absorbs at or near those wavelengths.", "Sunlight (AM1.5G) offers 4.9 mA/cm² above the band gap of 2.61 eV, of which a film 500 nm thick on a mirror, with no reflection at its front, absorbs 3.3. With only the radiative loss of a perfect absorber with that gap, a film's efficiency would be 6.9%. That is as uncertain as the absorption near the edge.", "The shift exceeds the gap that it corrects, so the strength of the absorption near the edge is uncertain. Where that absorption is strong, the index is uncertain too, even at long wavelengths. In a magnet one shift for all transitions is crude, and those within an ion's own shell, which colour many such crystals, are missing. Its magnetic order, with its orbitals, has less symmetry than the given structure, and so adds to any difference between polarisations. Domains, or warmth, would average that part out. With Pu, spin–orbit coupling could lower the edge by anything from almost nothing to about 1.2 eV, and no value from this spectrum is corrected for that. If p, d or f levels of Pu form a band edge, spin–orbit coupling mixes them, which can brighten a weak or forbidden transition, though not one that parity forbids. r²SCAN misplaces the f levels of Pu, so the transitions from or to them are unreliable.", "The order of its spins splits polarisations that the given structure makes alike, so the spread of the onsets is unsure, and the birefringence may owe something to that order.", "The remaining notes are on the crystal's structure and ground state.", "The ground state's moments on plutonium are the spins alone, without the orbital moments that spin–orbit coupling brings. The real moments on plutonium, and their order, may be quite different, or they may vanish.", "The magnetic order is undecided, since the lowest states are too close to rank with confidence.", "A distortion to a lower symmetry strains the crystal by up to 0.5% and shifts atoms by up to 0.05 Å, which is averaged out in the structure that is given."]}, "run_times": {"this_property": ["HSE06 single point with band energies, 2 runs (18 atoms, 30 k-points, bands at 6 k-points, spin-polarised): 6.5 to 7.5 min each on 16 vCPUs (Intel Xeon).", "PBEsol+U single point, 2 runs (18 atoms, 12 k-points, spin-polarised): 23 s to 2.9 min each on 4 vCPUs (Intel Xeon).", "PBEsol+U search for the lowest filling of the orbitals (18 atoms, 12 k-points, spin-polarised, light settings): 5.1 min on 4 vCPUs (Intel Xeon).", "r²SCAN single point with independent-particle optics, 2 runs (18 atoms, 144 k-points, spin-polarised): 77 s (1 k-point for the optics, 68 empty bands) and 6.4 min (99 empty bands, k·p interpolation between the k-points) on 16 vCPUs.", "Together these used 6.3 vCPU-hours."]}}